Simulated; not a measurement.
{"formula": "Au3SnSb3", "space_group": "P-1", "property": "Mössbauer parameters", "of": {"nucleus": "121Sb"}, "method": {"name": "r²SCAN+rVV10", "program": "dft", "known_error": "In our tests its isomer shifts missed 16 measured ones by 0.5 mm/s on average, and its quadrupole couplings missed 83 measured ones of various elements, three of them Sb's, by 10% in the median."}, "notes": ["The parameters are for atoms at rest. Velocities are for the γ ray of 37.13 keV. The coupling is eQVzz, for the ground level's tabulated quadrupole moment Q of −543 mb (Stone, IAEA, INDC(NDS)-0833, 2021). A site's number counts its element's sites in the structure's order.", "The isomer shift is against InSb, from the density at the nucleus by a straight line that is fitted to the measured shifts of 16 sites. In our tests that line put InSb itself at +0.47 mm/s, and not at zero. How well it ranks similar crystals hasn't been tested.", "Spin–orbit coupling is left out, which can move the gradients at and beside Au, Sn and Sb. In our tests it moved some heavy elements' by next to nothing, and Bi's in Bi₂Se₃ by over half."], "values": {"sites": {"Sb1": {"isomer_shift_mm_per_s": -1.87, "quadrupole_coupling_mm_per_s": -4.46, "Vzz_1e21_V_per_m2": 10.2, "asymmetry": 0.6, "Vzz_axis": "at 82° to its shortest bond (to Au)"}, "Sb2": {"isomer_shift_mm_per_s": -3.28, "quadrupole_coupling_mm_per_s": 7.33, "Vzz_1e21_V_per_m2": -16.7, "asymmetry": 0.68, "Vzz_axis": "at 16° to its shortest bond (to Au)"}, "Sb3": {"isomer_shift_mm_per_s": -1.79, "quadrupole_coupling_mm_per_s": -6.45, "Vzz_1e21_V_per_m2": 14.7, "asymmetry": 0.75, "Vzz_axis": "at 66° to its shortest bond (to Au)"}}, "mean_isomer_shift_mm_per_s": -2.31}, "structure": {"cell": {"a": 6.964, "b": 7.706, "c": 8.336, "alpha": 117.25, "beta": 97.4, "gamma": 108.56}, "sites": [["Au", "2i", 0.1898, 0.1553, 0.3845], ["Au", "2i", 0.2147, 0.861, 0.8057], ["Au", "2i", 0.3061, 0.5085, 0.0886], ["Sn", "2i", 0.4381, 0.2455, 0.172], ["Sb", "2i", 0.127, 0.7723, 0.0789], ["Sb", "2i", 0.1956, 0.5333, 0.4335], ["Sb", "2i", 0.2775, 0.1752, 0.7198]], "relaxed_in": "r²SCAN+rVV10", "starting_structure": "a calculated one from the Alexandria database"}, "ground_state": {"method": "r²SCAN+rVV10", "program": "dft", "energy_above_hull_meV_per_atom": 134, "magnetic_order": "none"}, "notes_on_the_results": {"notes": ["By Löwdin's projections, Sb1's valence shell holds 1.81 s and 3.37 p electrons, of which the p orbital along the axis of Vzz holds 1.04 electrons, and the two across it 1.17 each on average; Sb2's valence shell holds 1.85 s and 3.30 p electrons, of which the p orbital along the axis of Vzz holds 1.22 electrons, and the two across it 1.04 each on average; Sb3's valence shell holds 1.84 s and 3.46 p electrons, of which the p orbital along the axis of Vzz holds 1.06 electrons, and the two across it 1.20 each on average. These counts move charge from anions to cations, so they compare only between sites with like neighbours, and to about 0.03 electron. In our tests an imbalance of under 0.2 electron followed the gradient poorly. In a few test crystals an s electron was worth about −19 mm/s of shift, and a p electron +1."]}, "run_times": {"this_property": ["r²SCAN+rVV10 single point with electric field gradients, 2 runs (14 atoms): 50 s (252 k-points) and 73 s (576 k-points) on 16 vCPUs (Intel Xeon).", "r²SCAN+rVV10 single point (14 atoms, 252 k-points): 85 s on 16 vCPUs (Intel Xeon).", "Together these used 55 vCPU-minutes."]}}